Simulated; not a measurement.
{"formula": "RhGe", "space_group": "P2_13", "property": "Seebeck coefficient against doping and temperature", "of": {"carriers": "electrons"}, "method": {"name": "Boltzmann equation at a constant relaxation time, on r²SCAN's bands with spin–orbit coupling", "program": "The DFT code and BoltzTraP2 26.3.1", "known_error": "In our tests on six undoped semimetals at 300 K, it had the wrong sign in four, and missed the measured coefficients by 9 to 177 μV/K. In later tests with the DFT code on ScAs and WSi₂, whose bands overlap by over 1 eV, it had the right signs, and missed their small coefficients by up to 7 μV/K. Our only test on a doped crystal whose bands overlap by over 0.1 eV in r²SCAN was Cu₃SbSe₄, which is really a semiconductor, and there it missed measured coefficients by up to 340 μV/K."}, "notes": ["BoltzTraP2 interpolated the bands from 685 k-points that symmetry leaves distinct, and misses further points near the edges by about 2 meV.", "Each mass is that of one parabolic band with as many electrons and the same conductivity or Seebeck coefficient. Those are of the electrons alone, and count the undoped crystal's own among them.", "While one sign of carrier conducts, the coefficient depends on how the relaxation time changes with energy, and not on its length. The second set of values has scattering in proportion to the density of states, which in doped crystals missed measurements by more, nearly always falling short, and sometimes had the wrong sign. Among undoped semimetals it had the measured sign in CoSi, NbP, NbAs, TaAs and ScAs, but on r²SCAN's bands not in Fe₂VAl.", "Doping only moves the Fermi level in the static crystal's bands, which is crude at 10²¹ per cm³. Phonon drag and polarons are left out, and whether the crystal can be so doped or so heated isn't calculated.", "The remaining notes are on the crystal's structure and ground state.", "A real form can lie above another if it is made at high pressure or temperature. DFT can also misrank two forms, as r²SCAN puts rutile above anatase, and hcp Co above bcc."], "caution": "Some of these results are doubtful; see the notes after them.", "values": {"net_doping_per_cm3": [1e+18, 1e+19, 1e+20, 1e+21], "seebeck_coefficient_microvolt_per_K": {"300 K": [19, 19, 16, -13], "600 K": [29, 29, 25, -21], "900 K": [19, 19, 15, -28]}, "seebeck_coefficient_with_scattering_by_density_of_states_microvolt_per_K": {"300 K": [-16, -16, -14, -10], "600 K": [-29, -28, -27, -19], "900 K": [-36, -36, -35, -27]}, "conductivity_over_relaxation_time_1e18_per_ohm_m_s": {"300 K": [55, 55, 54, 53], "600 K": [60, 60, 59, 59], "900 K": [67, 67, 67, 68]}, "undoped_seebeck_coefficient_microvolt_per_K": {"300 K": 19, "600 K": 29, "900 K": 19}, "undoped_seebeck_coefficient_with_scattering_by_density_of_states_microvolt_per_K": {"300 K": -16, "600 K": -29, "900 K": -36}, "undoped_conductivity_over_relaxation_time_1e18_per_ohm_m_s": {"300 K": 55, "600 K": 60, "900 K": 67}, "undoped_carriers_of_each_sign_per_cm3": {"300 K": 4.6e+20, "600 K": 5.9e+20, "900 K": 8e+20}, "fermi_level_above_the_conduction_band_bottom_eV": {"300 K": [0.31, 0.31, 0.32, 0.44], "600 K": [0.33, 0.33, 0.34, 0.44], "900 K": [0.36, 0.36, 0.37, 0.45]}, "conductivity_mass_in_electron_masses": {"300 K": [0.55, 0.56, 0.56, 0.64], "600 K": [0.59, 0.59, 0.6, 0.66], "900 K": [0.64, 0.64, 0.64, 0.69]}, "seebeck_mass_in_electron_masses": {"300 K": [0.92, 0.92, 0.94, 1.2], "600 K": [1.0, 1.0, 1.0, 1.2], "900 K": [1.2, 1.2, 1.2, 1.4]}, "highest_power_factor_over_relaxation_time_1e10_W_per_m_K2_s": {"300 K": 0.84, "600 K": 2.6, "900 K": 5.3}, "doping_at_that_power_factor_per_cm3": {"300 K": 1e+21, "600 K": 1e+21, "900 K": 1e+21}, "seebeck_coefficient_at_that_power_factor_microvolt_per_K": {"300 K": -13, "600 K": -21, "900 K": -28}, "overlap_of_these_bands_eV": 0.49}, "structure": {"cell": {"a": 4.906}, "sites": [["Rh", "4a", 0.1172, 0.1172, 0.1172], ["Ge", "4a", 0.8337, 0.8337, 0.8337]], "relaxed_in": "r²SCAN", "starting_structure": "a calculated one from the Materials Project"}, "ground_state": {"method": "r²SCAN", "program": "dft", "energy_above_hull_meV_per_atom": 66, "magnetic_order": "none"}, "notes_on_the_results": {"notes": ["The undoped crystal's own electrons and holes change the coefficient by 10 μV/K or more up to 10²¹ per cm³ at 300 K, up to 10²¹ at 600 K and up to 10²¹ at 900 K, and the second set's often at heavier doping and lower temperature too. Those values, of which some even have their sign reversed, hang on the overlap, and on giving electrons and holes the same relaxation time. HSE06 gives these bands no gap.", "The bands have an overlap of 0.49 eV, against an overlap of 0.53 eV without spin–orbit coupling. A narrow gap or an overlap can change much with the method, and these results with it.", "Within 0.3 eV of their bottom, the conduction bands have minima at R (one valley, shared by 2 bands) and at Γ (one valley, 0.13 eV higher). Valleys with a barrier of under 15 meV between them count as one.", "If the real crystal has a gap, even HSE06 may leave it too narrow or closed, since the structure was relaxed without one, which can move the bonds that set it.", "The undoped values hang on the overlap, and the coefficient above all on the assumption that electrons and holes have the same relaxation time. At 300, 600 and 900 K the two sets disagree even in its sign, so the bands alone don't settle it.", "The highest power factor is sought among the dopings of 10¹⁷ to 10²¹ per cm³ that give the coefficient the carriers' own sign, and leave the Fermi level within 0.5 eV of the overlap. At 300, 600 and 900 K it is still rising at one of those limits. At 300, 600 and 900 K its coefficient is under 100 μV/K in size, so the carriers' own conduction of heat would leave a poor thermoelectric.", "The remaining notes are on the crystal's structure and ground state.", "The crystal lies 66 meV per atom above another structure of this formula, a measured one (COD 9008941) in space group Pnma."]}, "run_times": {"this_property": ["r²SCAN+SOC single point with band energies, 4 runs (8 atoms, 432 k-points): from 14 s (bands at 35 k-points) to 38 s (bands at 241 k-points) on 16 vCPUs (AMD EPYC), summing to 1.9 min.", "BoltzTraP2, band interpolation and Boltzmann transport (8 atoms, 18 bands, 685 irreducible k-points): 32 s on 4 vCPUs (Intel Xeon).", "BoltzTraP2, band interpolation and search for valleys (8 atoms, 18 bands, 685 irreducible k-points): 28 s on 4 vCPUs (Intel Xeon).", "Together these used 34 vCPU-minutes."]}}